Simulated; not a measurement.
{"formula": "MnNi14Ga", "space_group": "Amm2", "property": "magnetic ground state among collinear orders", "method": {"name": "r²SCAN", "program": "dft", "known_error": "On metals of V to Ni other than oxides and halides in our tests, it told rightly whether a magnet has a net moment or is an antiferromagnet in 82 of 96, made strong magnets' net moments 14% too large on average, and gave moments to 13 of 22 that have no magnetic order. Its competing phases and elements may have used any of our builds. Put on one zero, their energies agreed within 0.13 meV per atom in nine of ten, but about one magnetic run in fifty ended in another state."}, "notes": ["The moments are spins alone, and a site's is that within a sphere whose radius is about 0.4 of its atom's shortest bond.", "A label such as Ni1 counts that element's sites, in the structure's order.", "Moments that are too large can reverse the polarisation's sign, as they do in iron.", "In our tests r²SCAN made most magnetic metals' net moments too large, a few by over half. A weak moment can be several times too large, and even a large one may not be real."], "caution": "Some of these results are doubtful; see the notes after them.", "values": {"magnetic_order": "ferromagnetic", "kind_of_order_is_decided_in_this_method": true, "net_moment_μB_per_formula_unit": 12.89, "magnetisation_T": 0.86, "site_moments_μB": {"Mn": 3.48, "Ni1": 0.81, "Ni2": 0.8, "Ni3": 0.72, "Ni4": 0.79, "Ni5": 0.6, "Ni6": 0.79, "Ni7": 0.72, "Ga": -0.04}, "spin_polarisation_at_fermi_level_percent": -65, "list_of_orders": [{"order": "parallel spins", "energy_meV_per_magnetic_atom": 0}, {"order": "spins opposed in none of the Mn–Mn pairs at 4.96 Å and half at 8.12 Å", "energy_meV_per_magnetic_atom": 18.0}, {"order": "spins opposed in none of the Mn–Mn pairs at 4.96 Å and all at 8.12 Å", "energy_meV_per_magnetic_atom": 23}, {"order": "parallel spins on Mn with Ni1, Ni2, Ni3, Ni4, Ni6 and Ni7 opposed", "energy_meV_per_magnetic_atom": 40}, {"order": "spins opposed in all of the Mn–Mn pairs at 4.96 Å and none at 8.12 Å", "energy_meV_per_magnetic_atom": 55}]}, "structure": {"cell": {"a": 8.123, "b": 4.999, "c": 8.562}, "sites": [["Mn", "2a", 0, 0, 0], ["Ni", "2b", 0.5, 0, 0.1658], ["Ni", "2b", 0.5, 0, 0.665], ["Ni", "4c", 0.2508, 0, 0.3329], ["Ni", "4c", 0.2531, 0, 0.833], ["Ni", "4d", 0, 0.2499, 0.7501], ["Ni", "4e", 0.5, 0.2492, 0.414], ["Ni", "8f", 0.2536, 0.2492, 0.0836], ["Ga", "2a", 0, 0, 0.5024]], "relaxed_in": "r²SCAN", "starting_structure": "a calculated one from the Alexandria database"}, "ground_state": {"method": "r²SCAN", "program": "dft", "energy_above_hull_meV_per_atom": 55}, "notes_on_the_results": {"notes": ["By their coarse meshes of k-points, the list's energies can be several meV off.", "The polarisation is averaged over about 0.1 eV, and is negative since it favours the minority spin.", "This is the lowest state found from eight collinear starts. The list's distances and energies, per Mn or Ni atom, are from rougher runs with fewer k-points, on the structure relaxed from parallel spins. With the two compared states relaxed and with the full k-points, the best other state of short period (spins opposed in none of the pairs at 4.96 Å and all at 8.12 Å) lies 22 meV per Mn or Ni atom higher. An order that turns over less often, as with two layers up and two down, or unevenly, as with one spin in four, lies closer to parallel spins, at +18.0 meV per Mn or Ni atom in the rougher runs, but isn't counted as the best other state. The list leaves out further states, from +48 up."]}}